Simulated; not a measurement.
{"formula": "Ba3Al2As4", "space_group": "C2/c", "property": "refractive index and optical absorption", "method": {"name": "r²SCAN+rVV10 by independent particles, moved to HSE06's gap, without excitons, local fields, phonons or spin–orbit coupling", "program": "dft", "known_error": "In our tests on 54 crystals with direct gaps over 1.2 eV, it missed the refractive index measured below the gap by 3% on average, while Abbe numbers were about a quarter too high, and absorption near the edge was often only half the measured."}, "notes": ["The onsets share the error of HSE06's gap. In our tests on 150 semiconductors to which it gave 1 to 4 eV, HSE06 missed the measured gap by 0.3 eV on average, and was up to about 1 eV too narrow in ionic ones.", "The remaining notes are on the crystal's structure and ground state.", "The gap in r²SCAN+rVV10 is typically 20 to 30% too narrow, by our tests."], "caution": "Some of these results are doubtful; see the notes after them.", "structure": {"cell": {"a": 13.924, "b": 10.75, "c": 7.174, "beta": 94.4}, "sites": [["Ba", "4e", 0, 0.1002, 0.25], ["Ba", "8f", 0.1282, 0.3713, 0.5705], ["Al", "8f", 0.2057, 0.1231, 0.9334], ["As", "8f", 0.1196, 0.3164, 0.0289], ["As", "8f", 0.1665, 0.0735, 0.5972]], "relaxed_in": "r²SCAN+rVV10", "starting_structure": "a calculated one from the Alexandria database"}, "values": {"refractive_index_at_long_wavelengths": 2.92, "electronic_permittivity": 8.51, "refractive_index_at_589_nm": 3.67, "refractive_index_at_589_nm_by_polarisation": {"perpendicular to the ab plane": 3.55, "along a": 3.69, "along b": 3.78}, "birefringence_at_long_wavelengths": 0.108, "birefringence_at_589_nm": 0.23, "abbe_number": null, "onset_of_direct_absorption_at_1_per_μm_eV": 2.0, "onset_above_band_gap_eV": 0.39, "onset_of_direct_absorption_at_10_per_μm_eV": 2.29, "direct_absorption_at_589_nm_per_μm": 4.7, "efficiency_of_an_ideal_solar_cell_0.5_μm_thick_by_direct_absorption_percent": 20.5}, "ground_state": {"method": "r²SCAN+rVV10", "program": "dft", "energy_above_hull_meV_per_atom": 10, "magnetic_order": "none"}, "notes_on_the_results": {"notes": ["Every transition is moved up by 0.31 eV, which makes the least direct gap 1.62 eV, as in HSE06. That is also its band gap.", "The transition across r²SCAN+rVV10's least direct gap, at Γ, is weak: its Kane energy 2|p|²/m is 0.32 eV, as a mean over polarisations. That is summed over the 2 transitions within about 0.03 eV of the lowest. The first transition at that point whose mean Kane energy is 1 eV or more lies 0.45 eV higher.", "Direct absorption that is under 1 per μm, but can still matter in a thick piece, begins at the least direct gap of 1.62 eV.", "Some polarisation reaches 1 per μm at 1.91 eV, and at 2.06 eV all of them do, a spread of 0.15 eV. The first polarisation lies at 25° from a and the last at 21° from c, 82° apart.", "Up to 9 eV, the mean ε₂, smoothed by 0.1 eV, has a peak of 13 at 4.1 eV.", "Light of 589 nm lies above the direct gap, so the index there is the real part of a complex one, which we haven't tested and which can change fast with the wavelength. The mean index rises by 0.3606 from 656 to 486 nm, for an Abbe number of 7.4, which doesn't count, since the crystal absorbs at or near those wavelengths.", "Sunlight (AM1.5G) offers 25.0 mA/cm² above the band gap of 1.62 eV, of which a film 500 nm thick on a mirror, with no reflection at its front, absorbs 17.0. With only the radiative loss of a perfect absorber with that gap, a film's efficiency would be 20.5%.", "The remaining notes are on the crystal's structure and ground state.", "The crystal lies 10 meV per atom above another structure of this formula, one from the Materials Project in space group Pnma."]}, "run_times": {"this_property": ["HSE06 single point with band energies (18 atoms, 36 k-points, bands at 3 k-points): 30 s on 32 vCPUs (AMD EPYC).", "r²SCAN+rVV10 single point with independent-particle optics (18 atoms, 30 k-points, 15-point k-mesh for the optics, 220 bands, k·p interpolation between the k-points): 1.7 min on 4 vCPUs (AMD EPYC).", "r²SCAN+rVV10 single point with independent-particle optics (18 atoms, 30 k-points, 1 k-point for the optics, 59 empty bands): 49 s on 4 vCPUs (AMD EPYC).", "Together these used 26 vCPU-minutes."]}}